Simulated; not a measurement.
{"formula": "CsCo(SO4)2", "space_group": "P-1", "property": "relaxed structure and formation energy", "method": {"name": "r²SCAN+U (U = 2.3 eV on Co)", "program": "dft", "known_error": "On oxides and halides with a U in our tests, it missed measured formation enthalpies by 0.03 eV per atom and volumes by 1% on average. Its competing phases and elements may have used any of our builds. Put on one zero, their energies agreed within 0.13 meV per atom in nine of ten, but about one magnetic run in fifty ended in another state."}, "notes": ["A learned potential took the relaxation's first steps, and DFT finished it. No distortion of lower symmetry was looked for, except any that an order of spins or orbitals brings, so the crystal may be unstable against one.", "The hull is built from a list of measured and predicted phases of these elements, in the same method. Most of those were relaxed by a learned potential and then loosely by DFT, which in a few left the potential's cell as it was.", "The energies of the metals with a U, and of O₂, F₂ and Cl₂, each have a shift that is fitted to measured formation enthalpies.", "A label such as O1 counts that element's sites, in the structure's order.", "The formation energy is relative to bcc Cs, Co's fitted energy, orthorhombic S₈ and O₂'s fitted energy.", "Its gap is called direct or indirect in the zone of the magnetic cell, which is twice as large as the crystal's primitive cell and folds its bands.", "In our tests on oxides, the gap in r²SCAN with a U missed measured ones by 0.5 eV on average, and was about as often too wide as too narrow.", "r²SCAN+U can choose the wrong magnetic order, or give one to a crystal that really has none.", "With a U, an order of the d orbitals can distort a crystal far more than it really does."], "caution": "Some of these results are doubtful; see the notes after them.", "structure": {"cell": {"a": 4.829, "b": 4.846, "c": 8.874, "alpha": 88.99, "beta": 88.99, "gamma": 60.88}, "sites": [["Cs", "1a", 0, 0, 0], ["Co", "1b", 0, 0, 0.5], ["S", "2i", 0.3297, 0.3412, 0.3118], ["O", "2i", 0.063, 0.6454, 0.3637], ["O", "2i", 0.2818, 0.0748, 0.3713], ["O", "2i", 0.3331, 0.3325, 0.1479], ["O", "2i", 0.366, 0.7009, 0.6324]], "relaxed_in": "r²SCAN+U (U = 2.3 eV on Co)", "before_relaxation": {"source": "a calculated one, made by putting other elements into a structure from the Materials Project or the Crystallography Open Database and relaxing it with the learned potential PET-OMat", "space_group": "P-3", "cell": {"a": 4.913, "c": 9.003}, "sites": [["Cs", "1a", 0, 0, 0], ["Co", "1b", 0, 0, 0.5], ["S", "2d", "1/3", "2/3", 0.3145], ["O", "2d", "1/3", "2/3", 0.1515], ["O", "6g", 0.0706, 0.3582, 0.3688]]}}, "values": {"formation_energy_eV_per_atom": -1.646, "energy_above_hull_meV_per_atom": 3, "band_gap_eV": 1.44, "gap_is_direct": false, "least_direct_gap_eV": 1.46, "density_g_per_cm3": 3.52, "volume_Å3_per_atom": 15.11, "magnetic_order": "antiferromagnetic", "kind_of_order_is_decided_in_this_method": false, "net_moment_μB_per_formula_unit": 0.0, "dimensions_of_bonding": 3, "is_polar": false, "nearest_neighbours_Å": {"S–O": 1.45, "Co–O": 1.92, "Cs–O": 3.09}, "neighbours": {"Cs": "12 O (6 at 3.09 to 3.10 and 6 at 3.58 to 3.68 Å)", "Co": "6 O (2 at 1.92, 2 at 2.02 and 2 at 2.03 Å) [CoO₆ octahedron]", "S": "4 O (1 at 1.45, 2 at 1.48 and 1 at 1.50 Å)", "O1": "1 S at 1.48 Å, 1 Co at 2.02 Å (S–O–Co 137°) and 1 Cs at 3.58 Å", "O2 and O4": "1 S at 1.48 to 1.50 Å and 1 Co at 1.92 to 2.03 Å (S–O–Co 140 to 141°)", "O3": "1 S at 1.45 Å and 3 Cs (2 at 3.09 and 1 at 3.10 Å)"}, "shortest_distances_of_other_pairs_Å": {"Cs–S": 3.91}, "lowest_mixture_of_other_formulas": [{"formula": "CoSO4", "space_group": "Cmcm", "share_of_atoms": 0.5, "formation_energy_eV_per_atom": -1.553, "structure_is_from": "the Materials Project"}, {"formula": "Cs2S2O7", "space_group": "P-1", "share_of_atoms": 0.458, "formation_energy_eV_per_atom": -1.903, "structure_is_by_analogy": true}, {"formula": "O2", "share_of_atoms": 0.042}], "energy_above_that_mixture_meV_per_atom": 3}, "notes_on_the_results": {"notes": ["The crystal's relaxation began in space group P-3 with 12 atoms in the primitive cell, and didn't keep that symmetry.", "Through its 6 O, Co shares corners with 6 S. Through its 4 O, S shares corners with 3 Co. That count leaves out Cs.", "No other structure of this formula was found to lie lower.", "Occupations of the d shells' natural orbitals, out of 1 for each spin, with U = 2.3 eV on Co: Co, majority 1.00 × 3, 0.99 × 2 and minority 1.00, 0.34, 0.19, 0.18, 0.12.", "The electrons with a U may settle in several states, and this is the lowest that a search found in this cell. The orbitals with a U have less symmetry than the starting structure, and the atoms were free to follow."]}, "run_times": {"relaxation_and_ground_state": ["r²SCAN+U single point (12 atoms, 75 k-points, spin-polarised): 31 s on 4 vCPUs (Intel Xeon).", "r²SCAN+U search for the lowest filling of the orbitals, 3 runs (spin-polarised, light settings): from 93 s (12 atoms, 18 k-points) to 2.9 min (24 atoms, 12 k-points) on 4 vCPUs (Intel Xeon), summing to 6.8 min.", "r²SCAN+U single point, 23 runs: from 9 s (12 atoms, 32 k-points, light settings) to 53 s (12 atoms, 75 k-points, spin-polarised) on 4 vCPUs (Intel Xeon), summing to 12 min.", "r²SCAN+U single point (24 atoms, 128 k-points, spin-polarised): 48 s on 16 vCPUs (Intel Xeon).", "r²SCAN+U relaxation, 5 runs (12 atoms): from 12 s (60 k-points, 9 steps) to 42 s (60 k-points, spin-polarised, 20 steps) on 16 vCPUs (AMD EPYC), summing to 2.2 min.", "r²SCAN+U single point with band energies, 2 runs (24 atoms, 128 k-points, spin-polarised): 96 s (bands at 51 k-points) and 2.0 min (bands at 108 k-points) on 16 vCPUs (Intel Xeon).", "Together these used 3.1 vCPU-hours."]}}